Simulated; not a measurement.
{"material": "amorphous SiO₂/largely crystalline HfO₂ with an oxide layer of 75% Sm and 25% Al", "family": "dipole layers between amorphous silica and largely crystalline hafnia", "design": {"dopant": "Sm", "codopant": "Al", "share": 25}, "added_cations_1e14_per_cm2": {"Al": 1.81, "Sm": 5.44}, "method": "Learned potentials made this structure. NEP89 quenched the two films, and PET-MAD relaxed them, and then, with every mass set to 25 u, melted the middle of the stack at 5000 K, held it at 3200 K for 4.5 ps, cooled it to 1400 K in 9 ps and then to 100 K, and relaxed it. r²SCAN in our DFT code at 500 eV (PAW, Γ point, dipole correction) then relaxed it for up to 12 steps, towards 0.12 eV/Å. Atoms tagged 0 stayed where the potentials put them, and those tagged 2 moved as one body. The undoped stacks' and crystalline oxides' values were calculated beforehand in our DFT code, with the same PAW files. A threshold shift is the vacuum step of a blank, which is the same stack with a layer of HfO₂, less this stack's. The learned potential is poor for open 4f shells, so it melted Y in place of Sm, and only the DFT relaxation tells the two apart. There Sm is trivalent, with its 4f electrons held in the core, so their levels are left out of the gap.", "check_against_measurements": "This method missed its check: for six elements, differences between mean shifts were 0.32 V off, where 0.25 was allowed and predicting no change gives 0.44. That supports a large change's direction, and not its size. The other quantities are unchecked. Measured with Al alone, in other stacks: +40 mV for each 10¹⁴/cm² (Suarez-Segovia et al., IEEE Electron Device Letters), and +0.12 V for 0.56 nm of its oxide (Zheng et al., IEEE Transactions on Electron Devices, 2022). No measured shift was compared for Sm.", "limits": "There is no silicon channel, gate metal or fixed charge, and the layer was put at the interface by hand. The potentials have no explicit long-range electrostatics. PET-MAD's energies favour large dipoles more than r²SCAN's do, so it probably exaggerates differences between layers. The slab's free faces can set its gap. The melt's height is fixed by an assumed volume for each oxide, which the added thickness mostly repeats.", "note": "This is one small glass. Its step scatters from glass to glass by 0.6 to 1.2 V, depending on the layer, so only the mean of many is a prediction. A state's shares are as our DFT code divides it among the atoms, and another division would give other shares.", "caution": "Some of these results are doubtful; see the notes after them.", "zero_of_the_shifts": "The blank only adds HfO₂ to HfO₂, which should shift nothing, yet its vacuum step lies 0.26 ± 0.05 V from that of the stack with no layer, for an unknown cause. So the zero of these shifts is unsure by about that much, and those from the blank were mostly more negative than the measured ones.", "threshold_shift_of_all_cells_V": {"mean": -0.41, "standard_error": 0.08, "cells": 128, "mean_from_the_stack_with_no_layer": -0.145}, "r2SCAN": {"vacuum_step_hafnia_less_silica_eV": -1.886, "slab_gap_eV": 3.624, "highest_filled_state_shares": {"Si": 0.02, "O": 0.96, "Hf": 0.0, "Sm": 0.02, "Al": 0.0}, "lowest_empty_state_shares": {"Si": 0.0, "O": 0.48, "Hf": 0.36, "Sm": 0.15, "Al": 0.0}, "threshold_shift_V": 0.286, "largest_force_left_eV_per_angstrom": 0.096, "dopants": {"Al": {"effective_coordination_number": 3.95, "oxygen_bond_angstrom": 1.759, "share_of_its_oxygens_on_Si": 0.5, "share_of_its_oxygens_on_Hf": 0.62}, "Sm": {"effective_coordination_number": 5.12, "oxygen_bond_angstrom": 2.308, "share_of_its_oxygens_on_Si": 0.3, "share_of_its_oxygens_on_Hf": 0.7}}, "Si_O_Si_bridges": 40, "oxygens_on_one_Si": 16, "O_O_bonds": 0}, "structure_from_the_learned_potentials": {"cell_angstrom": [10.5, 10.5, 29.0], "elements": "Si Si Si Si O Si O O O O O O O O Si O Si O O O O Si Si O Si O Si Si O Si O Si O O Si O O Si Si O Si O O O Si O Si O O O O O O O O Si O O O Si O O O O O O Si O O O Si O O O O Hf Hf Hf O O Hf O Hf O Hf O O Hf O O Hf Hf O O Hf Hf O O Hf Hf O O O O Hf O O Hf O Hf O O Hf O O O O O O O Hf O O O O Hf Hf O O O O O Hf Hf O O O O O O O O Hf Hf Sm Sm O O O Sm O O Al Sm O Al Sm O O O O Sm O O", "tags": "10110101010010101001100110010000001010010001110011011111001011010101111012222222211112211112212111111122111221212121221211121121221112221212222211111111111111111111", "positions_angstrom": [[1.348, 9.474, 13.571], [0.029, 0.477, 6.25], [6.972, 2.418, 10.352], [1.516, 0.858, 9.969], [0.359, 4.674, 5.61], [8.146, 4.243, 14.164], [9.82, 3.483, 7.632], [6.351, 9.665, 7.963], [0.684, 6.24, 7.82], [6.724, 3.519, 13.986], [0.181, 1.954, 5.598], [3.672, 9.9, 7.902], [10.463, 7.358, 10.117], [10.15, 7.222, 5.621], [4.551, 3.967, 9.54], [7.643, 7.976, 5.699], [10.369, 6.016, 9.203], [6.54, 6.491, 7.497], [8.519, 3.264, 5.33], [1.619, 8.233, 14.616], [1.26, 8.887, 12.032], [5.299, 6.483, 8.509], [2.772, 0.63, 7.3], [1.936, 3.993, 12.496], [6.966, 10.464, 9.251], [7.267, 3.893, 7.552], [9.726, 9.904, 8.77], [1.866, 4.829, 11.107], [4.418, 3.445, 8.001], [9.18, 8.419, 6.126], [9.658, 9.838, 5.45], [4.358, 3.107, 6.43], [4.987, 6.878, 5.418], [2.139, 1.494, 8.528], [8.735, 7.203, 13.732], [1.559, 10.446, 6.458], [5.895, 5.075, 17.966], [0.732, 6.16, 6.19], [6.57, 6.749, 5.909], [4.937, 7.868, 9.265], [3.713, 6.039, 6.081], [9.44, 8.628, 7.745], [3.912, 6.239, 7.685], [5.42, 2.941, 10.477], [4.93, 9.386, 8.762], [1.866, 6.388, 11.625], [8.556, 4.02, 8.507], [9.779, 0.637, 7.694], [0.078, 0.048, 13.69], [7.726, 8.467, 13.63], [2.232, 6.563, 5.688], [9.34, 3.188, 13.815], [5.47, 5.313, 9.584], [5.543, 10.174, 10.147], [8.182, 3.447, 9.989], [6.794, 8.835, 17.769], [7.074, 5.351, 5.259], [8.817, 5.601, 8.83], [1.602, 2.32, 15.013], [9.993, 3.36, 6.021], [0.563, 4.811, 10.102], [0.422, 1.722, 10.778], [3.708, 4.437, 5.733], [0.648, 9.983, 9.519], [3.584, 1.677, 6.342], [7.366, 1.542, 11.631], [7.146, 3.866, 5.927], [3.137, 4.322, 10.218], [2.845, 0.542, 10.82], [8.424, 9.973, 9.761], [0.634, 7.469, 11.61], [5.812, 2.971, 5.697], [4.32, 0.265, 20.127], [0.729, 6.65, 23.688], [7.732, 6.649, 23.681], [4.232, 0.031, 22.211], [5.981, 2.695, 23.311], [7.731, 0.033, 22.212], [5.981, 4.166, 21.919], [9.484, 6.694, 21.726], [9.48, 2.695, 23.318], [4.239, 7.931, 20.036], [0.73, 4.264, 18.228], [4.297, 2.445, 16.029], [0.778, 9.81, 18.122], [5.982, 6.693, 21.726], [9.482, 4.166, 21.927], [2.902, 3.48, 14.145], [9.652, 3.072, 17.621], [4.206, 5.435, 20.1], [4.137, 9.339, 18.665], [7.732, 5.28, 22.208], [7.727, 3.843, 23.739], [0.705, 5.741, 19.874], [0.732, 5.282, 22.214], [7.677, 3.96, 17.753], [0.573, 2.942, 19.785], [0.65, 5.346, 16.377], [6.08, 1.949, 14.962], [4.119, 3.927, 17.402], [9.132, 5.66, 17.984], [7.528, 8.001, 18.997], [2.478, 1.446, 21.729], [2.48, 9.419, 21.927], [9.475, 1.648, 19.521], [0.76, 0.264, 19.965], [5.587, 10.468, 14.505], [0.729, 0.033, 22.214], [5.983, 1.443, 21.728], [5.865, 6.51, 19.503], [2.478, 6.697, 21.73], [9.369, 7.207, 15.223], [4.231, 5.281, 22.21], [4.322, 2.222, 13.517], [4.233, 6.648, 23.684], [7.831, 0.354, 20.144], [9.48, 9.417, 21.922], [4.232, 3.84, 23.737], [6.783, 2.549, 16.774], [5.982, 9.415, 21.922], [6.139, 1.369, 19.614], [7.663, 2.777, 19.409], [0.954, 10.388, 16.227], [0.731, 1.4, 23.689], [2.764, 10.319, 13.655], [9.263, 6.876, 19.59], [2.481, 2.695, 23.314], [9.636, 0.493, 17.902], [7.73, 9.091, 23.739], [0.728, 9.093, 23.74], [7.618, 5.613, 20.093], [5.41, 7.896, 17.751], [2.625, 6.682, 19.602], [2.48, 7.945, 23.315], [4.232, 9.09, 23.738], [0.731, 3.843, 23.741], [4.661, 2.669, 18.946], [7.731, 1.4, 23.688], [2.26, 3.074, 17.757], [4.23, 1.398, 23.683], [2.481, 4.167, 21.925], [9.481, 1.446, 21.732], [5.982, 7.943, 23.311], [9.48, 7.944, 23.312], [9.968, 1.404, 15.724], [4.35, 0.46, 12.241], [2.807, 0.208, 17.97], [10.348, 8.168, 18.671], [8.084, 5.708, 13.463], [2.247, 6.729, 16.016], [7.485, 9.034, 16.382], [7.983, 0.845, 14.79], [7.228, 9.709, 14.768], [2.892, 0.702, 15.674], [2.463, 8.149, 18.083], [9.506, 5.875, 16.245], [2.577, 1.809, 19.558], [2.739, 5.504, 17.993], [9.928, 7.214, 12.64], [3.449, 4.944, 15.446], [6.974, 1.526, 8.973], [9.505, 1.513, 12.349], [6.011, 10.25, 18.233], [8.319, 4.643, 15.786]]}, "structure_after_r2SCAN": {"cell_angstrom": [10.5, 10.5, 29.0], "elements": "Si Si Si Si O Si O O O O O O O O Si O Si O O O O Si Si O Si O Si Si O Si O Si O O Si O O Si Si O Si O O O Si O Si O O O O O O O O Si O O O Si O O O O O O Si O O O Si O O O O Hf Hf Hf O O Hf O Hf O Hf O O Hf O O Hf Hf O O Hf Hf O O Hf Hf O O O O Hf O O Hf O Hf O O Hf O O O O O O O Hf O O O O Hf Hf O O O O O Hf Hf O O O O O O O O Hf Hf Sm Sm O O O Sm O O Al Sm O Al Sm O O O O Sm O O", "tags": "10110101010010101001100110010000001010010001110011011111001011010101111012222222211112211112212111111122111221212121221211121121221112221212222211111111111111111111", "positions_angstrom": [[1.416, 9.574, 13.394], [0.029, 0.477, 6.25], [6.911, 2.405, 10.282], [1.531, 0.848, 9.943], [0.359, 4.674, 5.61], [8.201, 4.378, 14.032], [9.82, 3.483, 7.632], [6.364, 9.648, 7.877], [0.684, 6.24, 7.82], [6.788, 3.644, 13.837], [0.181, 1.954, 5.598], [3.672, 9.9, 7.902], [10.438, 7.395, 10.068], [10.15, 7.222, 5.621], [4.523, 3.988, 9.517], [7.643, 7.976, 5.699], [10.36, 6.03, 9.194], [6.54, 6.491, 7.497], [8.519, 3.264, 5.33], [1.707, 8.354, 14.444], [1.308, 8.964, 11.877], [5.299, 6.483, 8.509], [2.772, 0.63, 7.3], [1.976, 4.098, 12.477], [6.977, 10.475, 9.15], [7.267, 3.893, 7.552], [9.726, 9.904, 8.77], [1.871, 4.887, 11.072], [4.418, 3.445, 8.001], [9.18, 8.419, 6.126], [9.658, 9.838, 5.45], [4.358, 3.107, 6.43], [4.987, 6.878, 5.418], [2.139, 1.494, 8.528], [8.783, 7.322, 13.635], [1.559, 10.446, 6.458], [5.966, 5.147, 17.83], [0.732, 6.16, 6.19], [6.57, 6.749, 5.909], [4.949, 7.872, 9.249], [3.713, 6.039, 6.081], [9.44, 8.628, 7.745], [3.912, 6.239, 7.685], [5.366, 2.922, 10.428], [4.952, 9.369, 8.698], [1.919, 6.466, 11.513], [8.556, 4.02, 8.507], [9.779, 0.637, 7.694], [0.137, 0.102, 13.576], [7.769, 8.576, 13.487], [2.232, 6.563, 5.688], [9.394, 3.337, 13.669], [5.467, 5.314, 9.587], [5.579, 10.169, 10.048], [8.162, 3.411, 9.984], [6.825, 8.907, 17.621], [7.074, 5.351, 5.259], [8.817, 5.601, 8.83], [1.705, 2.374, 14.915], [9.993, 3.36, 6.021], [0.534, 4.843, 10.12], [0.473, 1.762, 10.724], [3.708, 4.437, 5.733], [0.645, 9.985, 9.505], [3.584, 1.677, 6.342], [7.201, 1.483, 11.557], [7.146, 3.866, 5.927], [3.106, 4.346, 10.163], [2.881, 0.503, 10.726], [8.412, 10.009, 9.738], [0.68, 7.536, 11.519], [5.812, 2.971, 5.697], [4.408, 0.328, 20.031], [0.79, 6.725, 23.583], [7.793, 6.724, 23.576], [4.293, 0.106, 22.105], [6.042, 2.77, 23.206], [7.792, 0.108, 22.107], [6.042, 4.241, 21.813], [9.545, 6.769, 21.62], [9.542, 2.77, 23.212], [4.324, 7.98, 19.933], [0.784, 4.36, 18.101], [4.402, 2.564, 15.898], [0.818, 9.876, 18.023], [6.044, 6.768, 21.62], [9.543, 4.241, 21.822], [2.993, 3.553, 14.081], [9.72, 3.169, 17.507], [4.28, 5.487, 19.998], [4.196, 9.401, 18.59], [7.793, 5.356, 22.103], [7.788, 3.918, 23.633], [0.757, 5.84, 19.757], [0.793, 5.358, 22.108], [7.751, 4.023, 17.605], [0.611, 3.055, 19.672], [0.698, 5.457, 16.273], [6.157, 2.058, 14.795], [4.186, 4.033, 17.26], [9.175, 5.739, 17.866], [7.559, 8.052, 18.836], [2.539, 1.521, 21.623], [2.541, 9.494, 21.822], [9.534, 1.732, 19.422], [0.797, 0.328, 19.88], [5.6, 10.557, 14.458], [0.79, 0.108, 22.109], [6.044, 1.518, 21.623], [5.93, 6.56, 19.371], [2.539, 6.772, 21.625], [9.385, 7.331, 15.14], [4.292, 5.356, 22.104], [4.413, 2.343, 13.411], [4.294, 6.723, 23.578], [7.897, 0.422, 20.037], [9.542, 9.492, 21.817], [4.293, 3.915, 23.631], [6.939, 2.607, 16.579], [6.043, 9.49, 21.816], [6.21, 1.435, 19.5], [7.724, 2.838, 19.264], [1.025, 10.416, 16.143], [0.792, 1.475, 23.584], [2.824, 10.411, 13.464], [9.312, 6.946, 19.466], [2.542, 2.77, 23.209], [9.699, 0.585, 17.813], [7.791, 9.166, 23.633], [0.789, 9.168, 23.634], [7.674, 5.693, 19.988], [5.433, 7.981, 17.59], [2.689, 6.739, 19.508], [2.541, 8.02, 23.21], [4.293, 9.165, 23.632], [0.793, 3.918, 23.636], [4.782, 2.727, 18.761], [7.793, 1.475, 23.582], [2.315, 3.188, 17.592], [4.292, 1.473, 23.578], [2.542, 4.242, 21.82], [9.542, 1.521, 21.626], [6.043, 8.018, 23.206], [9.541, 8.019, 23.206], [10.038, 1.508, 15.612], [4.513, 0.551, 12.08], [2.864, 0.241, 17.89], [10.351, 8.23, 18.493], [8.113, 5.845, 13.346], [2.348, 6.874, 15.904], [7.514, 9.15, 16.238], [8.024, 0.928, 14.532], [7.253, 9.808, 14.622], [3.058, 0.689, 15.538], [2.488, 8.225, 18.058], [9.554, 5.986, 16.137], [2.657, 1.915, 19.435], [2.814, 5.578, 17.913], [10.018, 7.3, 12.6], [3.552, 5.024, 15.367], [6.949, 1.54, 8.884], [9.443, 1.55, 12.254], [6.065, 10.315, 18.124], [8.38, 4.754, 15.655]]}, "notes_on_the_results": {"known_limit": "Where our DFT code holds a lanthanide's 4f shell in the core, it uses pslibrary's PAW files with an added f projector. That projector was set by agreement with VASP, so a repeat in VASP isn't wholly independent. "}, "run_times": ["melt and quench of 2 cells with the learned potential PET-MAD, 64 runs (164 atoms): 2,030 to 4,439 s each on 4 vCPUs (AMD EPYC, Intel Xeon).", "r²SCAN relaxation in our DFT code, 128 runs (164 atoms): 111 to 1,265 s each on 16 vCPUs (AMD EPYC, Intel Xeon).", "HSE06 single point in our DFT code, 4 runs (164 atoms): 467 to 897 s each on 16 vCPUs (AMD EPYC, Intel Xeon)."]}